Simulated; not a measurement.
{"subject": "Diffusion of one Ta adatom at a B step (with a triangular microfacet) of Cu(111)", "series": ["Adatoms at a B step (with a triangular microfacet) of Cu(111), in which the adatom changes", "Ta adatoms at a B step (with a triangular microfacet) of metals' close-packed faces, in which the substrate's metal changes"], "substrate": "The cell has Cu₉₆ and one adatom, in 10.07 × 11.81 Å at 90°, and is 24.2 Å high. It was cut from the fcc crystal (a = 3.561 Å in r²SCAN+rVV10), with close-packed rows along x, and its lowest 48 atoms are held. The slab is the vicinal (3 3 2) face, whose straight steps have no kinks and lie only five or six rows apart. The clean slab was relaxed in each semilocal method, also from one random shake, which found nothing lower by over 0.02 eV. No other reconstruction was tried, whatever the real face does.", "method": {"r²SCAN+rVV10": "Plane-wave PAW in the DFT code, with a cutoff of 450 eV (the middle of a smooth one), 3 × 3 k-points centred on Γ, Gaussian smearing of 0.15 eV extrapolated to zero, and a dipole correction. Spin is collinear, with a free moment. Each site and saddle is converged to 0.03 eV/Å on DFT's own forces, and each saddle's DFT curvature along its path is negative or nearly zero, unless a doubt says otherwise. Forces had an SCF tolerance of 1e-6 eV an atom, which is looser than the default. Each energy had the default, and the program's search for lower electronic states.", "PBEsol": "Converged in the same way at its own lattice constant (+0.1%), with a cutoff of 420 eV. Its points began at r²SCAN+rVV10's, and it had no search of its own for other sites or paths.", "RPBE": "Converged in the same way at its own lattice constant (+3.2%), with a cutoff of 420 eV. Its points began at r²SCAN+rVV10's, and it had no search of its own for other sites or paths.", "search": "The learned potential PET-MAD-S v1.6.0 and then PET-OMat-S v1.0.0, corrected to this case's 38 r²SCAN+rVV10 points, proposed the structures. From 17 unlike places it found 4 sites and traced 5 paths between sites, and 1 exchange with one surface atom, of which DFT followed the lowest if it came within about 0.6 eV of the hops. Every energy here is DFT's, but which sites a saddle joins, and the stability of each point in other directions, rest on that corrected potential.", "left_out": "The energies have no zero-point or thermal part, and no spin–orbit coupling. The cell is neutral, and the surface has no defects but those named."}, "known_errors": ["Against 5 measured barriers along steps, r²SCAN+rVV10's median error is 35% (0.27 eV), and against 10 measured Ehrlich–Schwoebel barriers it is 0.15 eV (120% of their mean size), with 0.68 eV the worst. PBEsol's are 39% and 136%, and RPBE's 30% and 98%. Always guessing the median measured value would err by 18% and 0.05 eV (44%), so both miss our marks. It was noticed afterwards that one measured descent probably counts from a trap at the step's brink. Counted so, r²SCAN+rVV10's median error falls to 0.10 eV (85%), which still misses. Real steps have kinks, at which descent can be easier. On flat faces, mostly of metals, r²SCAN+rVV10's barriers have a median error of 26% against 87 measurements, which misses our mark of 20%.", "Against 26 measured adsorption energies of metal atoms, nearly all on metals, r²SCAN+rVV10's median error is 26% (0.53 eV; always guessing the measured median gives 15%), and it binds too strongly in 21. That misses our mark of 10%.", "A harder search from other starts, begun on another potential, was made for 7 random cases of this sort (1 slower one had not ended, and may do worse). It changed none of 27 barriers by over 0.03 eV, and 1 more had a value in only one of the searches. Rearranged structures are only met by chance, and it met one over 0.1 eV below the usual search's lowest in none of those cases.", "In 4 random cases at steps, one more layer with a finer k-mesh and more vacuum changed barriers by a mean of 0.02 eV (4% of their mean size) and at most 0.05 eV, and adsorption energies by a mean of 0.01 eV (1% or less of their mean size) and at most 0.01 eV. It changed one case's Ehrlich–Schwoebel barriers by more, from +0.09 to -0.06 eV by a hop, and from -0.07 to -0.16 by exchange. Wider terraces weren't tried. "], "meanings": "An adsorption energy is from the clean slab and the free atom, and is negative where the atom binds. The terrace's hop runs along the step, between the first and second rows behind the edge's own. A barrier for descending counts from the lowest site at the brink, or from the terrace's if the brink has none. An Ehrlich–Schwoebel barrier is the descent's saddle less that of the terrace's hop. In an exchange the adatom takes the place of an atom of the edge, and pushes it out to the step's foot. Exchange on the terrace and along the foot isn't covered, though on some (100) faces it is the terrace's easier move.", "doubts": ["Some of these results are doubtful; see the notes after them."], "energies_eV": {"barrier for hopping on the terrace": {"r²SCAN+rVV10": 0.066, "PBEsol": 0.072, "RPBE": 0.074}, "barrier for hopping along the step's foot": {"r²SCAN+rVV10": 0.327, "PBEsol": 0.36, "RPBE": 0.303}, "barrier for descending by a hop": {"r²SCAN+rVV10": 1.038, "PBEsol": 1.152, "RPBE": 0.939}, "Ehrlich–Schwoebel barrier, by a hop": {"r²SCAN+rVV10": 0.972}, "barrier for descending by exchange": {"r²SCAN+rVV10": 0.05}, "Ehrlich–Schwoebel barrier, by exchange": {"r²SCAN+rVV10": -0.016}, "adsorption energy at the step's foot": {"r²SCAN+rVV10": -5.497, "PBEsol": -6.161, "RPBE": -4.614}, "adsorption energy in the rearranged structure": {"r²SCAN+rVV10": -6.169}}, "not_found": ["The barrier for descending by exchange isn't given in PBEsol and RPBE. Its saddle lies 0.04 and 0.03 eV above the lowest site, but it begins at another site, and in PBEsol the lowest way to there that was traced takes about 0.07 eV."], "agreement_between_methods": ["The barrier for hopping along the step's foot spans 0.057 eV among these 3 methods, or 17% of their mean size.", "The adsorption energy at the step's foot spans 1.547 eV among these 3 methods, or 29% of their mean size.", "They agree on the sign of each energy that more than one of them gives."], "rates_per_second": {"about": "At 25, 100, 250 and 400 °C, for crossing one copy of that saddle from the site that its barrier counts from, by transition-state theory with no tunnelling or recrossing. Every method takes r²SCAN+rVV10's prefactors, which treat the adatom alone, on a held slab, as a quantum harmonic oscillator. The prefactors haven't been checked against measurements, and an error of 0.1 eV in a barrier changes a rate 49-fold at 25 °C and 5.6-fold at 400 °C.", "hopping on the terrace": {"prefactor": "1.6e12, 1.6e12, 1.6e12, 1.6e12 (from vibrations of 1.3, 2.6 and 4.2 THz at the site, and 2.2 and 4.1 THz across the saddle)", "note": "The barrier is under 3 kT from 25 °C in r²SCAN+rVV10, PBEsol and RPBE. The motion is then no longer by separate hops, and the rate is only a scale.", "r²SCAN+rVV10": "1.2e11, 2.0e11, 3.6e11, 5.0e11", "PBEsol": "9.4e10, 1.7e11, 3.1e11, 4.5e11", "RPBE": "8.7e10, 1.6e11, 3.0e11, 4.3e11", "fastest_over_slowest": "1.4, 1.3, 1.2, 1.1"}, "hopping along the step's foot": {"prefactor": "2.0e12, 2.0e12, 2.0e12, 2.0e12 (from vibrations of 2.2, 3.3 and 3.8 THz at the site, and 3.6 and 3.9 THz across the saddle)", "r²SCAN+rVV10": "5.8e6, 7.5e7, 1.4e9, 7.0e9", "PBEsol": "1.6e6, 2.7e7, 6.6e8, 3.9e9", "RPBE": "1.5e7, 1.6e8, 2.4e9, 1.1e10", "fastest_over_slowest": "9.2, 5.9, 3.5, 2.7"}, "descending by a hop": {"prefactor": "1.5e12, 1.5e12, 1.5e12, 1.5e12 (from vibrations of 1.3, 2.6 and 4.2 THz at the site, and 2.7 and 3.6 THz across the saddle)", "r²SCAN+rVV10": "4.3e-6, 1.4e-2, 1.5e2, 2.5e4", "PBEsol": "5.1e-8, 4.1e-4, 1.2e1, 3.6e3", "RPBE": "2.0e-4, 3.1e-1, 1.3e3, 1.4e5", "fastest_over_slowest": "4.0e3, 7.5e2, 1.1e2, 39"}, "descending by exchange": {"prefactor": "1.6e12, 1.6e12, 1.6e12, 1.6e12 (assumed to be that for hopping on the terrace, so these rates may be tenfold off or more)", "note": "The barrier is under 3 kT from 25 °C in r²SCAN+rVV10. The motion is then no longer by separate hops, and the rate is only a scale.", "r²SCAN+rVV10": "2.2e11, 3.3e11, 5.1e11, 6.6e11"}}, "sites_and_saddles_in_r²SCAN+rVV10": {"terrace site": {"nearest_neighbours_A": "2 Cu at 2.37, 1 Cu at 2.65, 1 Cu at 2.66", "distance_beyond_the_edge's_row_A": -4.29, "height_over_the_edge's_row_A": 1.87, "most_displaced_atom_of_the_slab": "Cu, by 0.18 Å", "adatom's_Bader_charge_e": 0.69, "adatom's_Hirshfeld_moment_muB": 1.58, "cell's_moment_muB": 1.78, "change_in_the_work_function_eV": -0.64, "atoms_around_the_adatom_A": "Ta 0.00 0.00 0.00; Cu 1.40 0.32 -1.88; Cu -1.41 0.31 -1.88; Cu 0.00 2.33 -1.25; Cu 0.00 -1.78 -1.98; Cu 2.52 2.42 -1.36; Cu -2.53 2.42 -1.36; Cu 2.52 -1.85 -2.10; Cu -2.53 -1.85 -2.11; Cu 0.00 1.39 -3.66"}, "saddle on the terrace": {"energy_over_the_terrace_site_eV": 0.066, "nearest_neighbours_A": "1 Cu at 2.37, 1 Cu at 2.43, 1 Cu at 2.45", "distance_beyond_the_edge's_row_A": -2.77, "height_over_the_edge's_row_A": 1.88, "most_displaced_atom_of_the_slab": "Cu, by 0.19 Å", "adatom's_Bader_charge_e": 0.67, "adatom's_Hirshfeld_moment_muB": 1.71, "cell's_moment_muB": 1.87, "change_in_the_work_function_eV": -0.67, "adatom's_rough_share_of_the_motion_along_the_path": 0.7, "atoms_around_the_adatom_A": "Ta 0.00 0.00 0.00; Cu -1.18 1.02 -1.79; Cu 0.24 -1.25 -2.07; Cu 1.54 0.93 -1.66; Cu -2.25 -1.18 -1.92; Cu 0.21 2.94 -1.29; Cu 2.74 -1.20 -1.99; Cu -3.60 0.95 -1.65; Cu -1.04 -0.11 -3.94; Cu -2.34 3.09 -1.36; Cu 0.22 2.06 -3.58; Cu 1.48 -0.10 -3.92"}, "saddle of the descent by a hop": {"energy_over_the_terrace_site_eV": 1.038, "nearest_neighbours_A": "2 Cu at 2.37", "distance_beyond_the_edge's_row_A": 0.89, "height_over_the_edge's_row_A": 1.59, "most_displaced_atom_of_the_slab": "Cu, by 0.18 Å", "adatom's_Bader_charge_e": 0.58, "adatom's_Hirshfeld_moment_muB": 2.31, "cell's_moment_muB": 2.51, "change_in_the_work_function_eV": -0.59, "adatom's_rough_share_of_the_motion_along_the_path": 0.93, "atoms_around_the_adatom_A": "Ta 0.00 0.00 0.00; Cu 1.43 -0.62 -1.78; Cu -1.43 -0.62 -1.78; Cu 0.00 -2.65 -1.96; Cu 0.00 0.58 -3.42; Cu 3.81 -0.60 -1.71; Cu -3.82 -0.60 -1.71; Cu 2.54 -2.75 -2.02; Cu -2.55 -2.75 -2.02"}, "saddle of the descent by exchange": {"energy_over_the_terrace_site_eV": 0.05, "nearest_neighbours_A": "1 Cu at 2.38, 1 Cu at 2.40, 1 Cu at 2.46", "distance_beyond_the_edge's_row_A": -1.54, "height_over_the_edge's_row_A": 1.85, "most_displaced_atom_of_the_slab": "Cu, by 0.17 Å", "adatom's_Bader_charge_e": 0.66, "adatom's_Hirshfeld_moment_muB": 1.68, "cell's_moment_muB": 1.81, "change_in_the_work_function_eV": -0.65, "adatom's_rough_share_of_the_motion_along_the_path": 0.64, "atoms_around_the_adatom_A": "Ta 0.00 0.00 0.00; Cu 1.32 -0.31 -1.95; Cu -1.43 -0.30 -1.91; Cu -0.07 1.92 -1.53; Cu -0.06 -2.35 -2.11; Cu 2.41 1.80 -1.48; Cu -2.55 1.82 -1.50; Cu -0.06 0.85 -3.76; Cu 2.47 -2.44 -2.21; Cu -2.59 -2.42 -2.21; Cu 3.75 -0.28 -1.83"}, "site at the step's foot": {"nearest_neighbours_A": "1 Cu at 2.46, 2 Cu at 2.50, 2 Cu at 2.54", "distance_beyond_the_edge's_row_A": 2.18, "height_over_the_edge's_row_A": -0.03, "most_displaced_atom_of_the_slab": "Cu, by 0.15 Å", "adatom's_Bader_charge_e": 0.85, "adatom's_Hirshfeld_moment_muB": 1.05, "cell's_moment_muB": 1.38, "change_in_the_work_function_eV": -0.23, "atoms_around_the_adatom_A": "Ta 0.00 0.00 0.00; Cu 0.00 -1.03 -2.23; Cu 1.29 1.20 -1.77; Cu -1.29 1.20 -1.77; Cu 1.25 -2.19 -0.29; Cu -1.26 -2.18 -0.29; Cu 2.50 -0.95 -2.03; Cu -2.51 -0.95 -2.04; Cu 0.00 3.26 -1.34"}, "saddle along the step's foot": {"energy_over_the_terrace_site_eV": -0.936, "nearest_neighbours_A": "1 Cu at 2.37, 1 Cu at 2.39, 2 Cu at 2.58", "distance_beyond_the_edge's_row_A": 2.12, "height_over_the_edge's_row_A": -0.05, "most_displaced_atom_of_the_slab": "Cu, by 0.30 Å", "adatom's_Bader_charge_e": 0.8, "adatom's_Hirshfeld_moment_muB": 1.34, "cell's_moment_muB": 1.83, "change_in_the_work_function_eV": -0.22, "adatom's_rough_share_of_the_motion_along_the_path": 0.78, "atoms_around_the_adatom_A": "Ta 0.00 0.00 0.00; Cu 0.00 1.38 -1.92; Cu 0.00 -2.38 -0.22; Cu -1.24 -0.92 -2.07; Cu 1.24 -0.92 -2.07; Cu 2.47 1.18 -1.61; Cu -2.47 1.18 -1.61; Cu 2.44 -2.03 -0.26; Cu -2.44 -2.03 -0.26; Cu 1.28 3.36 -1.33; Cu -1.28 3.36 -1.33; Cu 0.00 -3.14 -2.52; Cu 0.00 0.11 -4.03"}, "rearranged structure": {"energy_over_the_terrace_site_eV": -1.935, "nearest_neighbours_A": "1 Cu at 2.54, 1 Cu at 2.55, 1 Cu at 2.56, 3 Cu at 2.58, 1 Cu at 2.59, 1 Cu at 2.60", "distance_beyond_the_edge's_row_A": 0.14, "height_over_the_edge's_row_A": 0.11, "most_displaced_atom_of_the_slab": "Cu, by 2.69 Å, with its neighbours 1 Cu at 2.40, 2 Cu at 2.44, 1 Cu at 2.53, 1 Ta at 2.58 Å", "adatom's_Bader_charge_e": 1.03, "adatom's_Hirshfeld_moment_muB": 0.34, "cell's_moment_muB": 0.53, "change_in_the_work_function_eV": -0.04}}, "clean_surface": {"work_function_eV": {"r²SCAN+rVV10": 4.74, "PBEsol": 4.77, "RPBE": 4.43}}, "free_atom": {"moment_muB": {"r²SCAN+rVV10": 3.0, "PBEsol": 3.0, "RPBE": 3.0}}, "notes_on_the_results": {"doubts": ["The search met a structure in which the atom has gone beneath the surface, or displaced or reacted with its atoms, and which is 0.67 eV lower in r²SCAN+rVV10. So any barriers are those of a metastable adatom. In r²SCAN+rVV10 that structure is the exchange's end.", "The methods give the adatom unlike spins at its lowest site, with 1.0 μB in r²SCAN+rVV10, 0.0 μB in PBEsol and 0.5 μB in RPBE."]}, "run_times": ["r²SCAN+rVV10 relaxation of a bulk metal in the DFT code (1 atoms): 8 s on 8 vCPUs (AMD EPYC).", "r²SCAN+rVV10 relaxation of a clean slab (96 atoms): 491 s on 16 vCPUs (AMD EPYC).", "search for sites and paths on the learned potential PET-MAD-S v1.6.0 (97 atoms): 744 s on 8 vCPUs (AMD EPYC).", "r²SCAN+rVV10 single points that steer the search in the DFT code, 9 runs (97 atoms): 362 to 919 s each on 16 vCPUs (AMD EPYC, AMD EPYC 9755, Intel Xeon, Intel Xeon 6975P-C).", "search for sites and paths on the learned potential PET-OMat-S v1.0.0, corrected to the DFT points so far, 4 runs (97 atoms): 178 to 421 s each on 8 vCPUs (AMD EPYC).", "r²SCAN+rVV10 points that settle a minimum, and its search for lower states, in the DFT code, 5 runs (97 atoms): 503 to 2,935 s each on 16 vCPUs (AMD EPYC, Intel Xeon).", "r²SCAN+rVV10 points that settle a saddle, and its search for lower states, in the DFT code, 5 runs (97 atoms): 978 to 4,747 s each on 16 vCPUs (AMD EPYC, Intel Xeon, Intel Xeon Platinum 8488C).", "r²SCAN+rVV10 single point of a clean slab, with the search for lower states, in the DFT code (96 atoms): 538 s on 16 vCPUs (AMD EPYC).", "r²SCAN+rVV10 states of a free atom in the DFT code (1 atoms): 49 s on 8 vCPUs (AMD EPYC).", "r²SCAN+rVV10 single points for the adatom's vibrations in the DFT code, 5 runs (97 atoms): 950 to 1,823 s each on 16 vCPUs (AMD EPYC, Intel Xeon).", "PBEsol relaxation of a bulk metal in the DFT code (1 atoms): 7 s on 8 vCPUs (AMD EPYC).", "PBEsol relaxation of a clean slab, 2 runs (96 atoms): 31 to 380 s each on 16 vCPUs (AMD EPYC).", "PBEsol single point of a clean slab, with the search for lower states, in the DFT code (96 atoms): 314 s on 16 vCPUs (AMD EPYC).", "PBEsol states of a free atom in the DFT code (1 atoms): 16 s on 8 vCPUs (AMD EPYC).", "PBEsol points that settle a minimum, and its search for lower states, in the DFT code, 2 runs (97 atoms): 956 to 1,578 s each on 16 vCPUs (Intel Xeon).", "PBEsol points that settle a saddle, and its search for lower states, in the DFT code, 5 runs (97 atoms): 497 to 3,105 s each on 16 vCPUs (AMD EPYC, Intel Xeon).", "RPBE relaxation of a bulk metal in the DFT code (1 atoms): 6 s on 8 vCPUs (AMD EPYC).", "RPBE relaxation of a clean slab, 2 runs (96 atoms): 41 to 372 s each on 16 vCPUs (AMD EPYC).", "RPBE single point of a clean slab, with the search for lower states, in the DFT code (96 atoms): 398 s on 16 vCPUs (AMD EPYC).", "RPBE states of a free atom in the DFT code (1 atoms): 17 s on 8 vCPUs (AMD EPYC).", "RPBE points that settle a minimum, and its search for lower states, in the DFT code, 2 runs (97 atoms): 735 to 1,171 s each on 16 vCPUs (Intel Xeon).", "RPBE points that settle a saddle, and its search for lower states, in the DFT code, 5 runs (97 atoms): 644 to 1,020 s each on 16 vCPUs (AMD EPYC)."]}